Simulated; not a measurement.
{"formula": "ScPu2Br6", "space_group": "C2/m", "property": "a calculation that gave no result", "of": {"calculation": "a fit to the energies of spin orders", "settings": {"transition": "Curie"}}, "method": {"name": "a fit to the energies of spin orders, for the crystal as relaxed in r²SCAN+rVV10", "program": "The DFT code for the ground state"}, "notes": ["The remaining notes are on the crystal's structure and ground state.", "A partly filled 5f shell has several states in r²SCAN, and a calculation can end in one that is up to 0.1 eV per atom above the lowest, with another gap and another ranking of the magnetic orders.", "r²SCAN puts the filled 5f levels of plutonium too high and the empty ones too low, so the real gap may be much wider than r²SCAN's, as it was by 1.5 to 2 eV in our tests of three dioxides.", "The ground state's two gaps alone don't show whether spin–orbit coupling has inverted the bands.", "r²SCAN+rVV10 can choose the wrong magnetic order, or give one to a crystal that really has none."], "caution": "The crystal's structure or ground state is in some doubt; see the notes after the results.", "structure": {"cell": {"a": 15.419, "b": 3.852, "c": 9.602, "beta": 107.79}, "sites": [["Sc", "2a", 0, 0, 0], ["Pu", "4i", 0.3224, 0, 0.6463], ["Br", "4i", 0.0215, 0, 0.2916], ["Br", "4i", 0.3202, 0, 0.337], ["Br", "4i", 0.3703, 0, 0.9754]], "relaxed_in": "r²SCAN+rVV10", "starting_structure": "a calculated one from the Alexandria database"}, "ground_state": {"method": "r²SCAN+rVV10", "program": "dft", "energy_above_hull_meV_per_atom": 42, "magnetic_order": "ferromagnetic"}, "notes_on_the_results": {"notes": ["The calculation in r²SCAN+rVV10 gave no ordering temperature. The couplings were to be fitted to the energies of collinear orders. 15 runs were made, in cells of up to 18 atoms, of which 5 are left out, for moments that changed their sizes or directions. The k-meshes have 30 to 60 points. That leaves too few to fix the couplings, so there are no values. Spins that turn over or change size with their order don't follow a Heisenberg model.", "The remaining notes are on the crystal's structure and ground state.", "The ground state's moments on plutonium are the spins alone, without the orbital moments that spin–orbit coupling brings. The real moments on plutonium, and their order, may be quite different, or they may vanish."]}, "run_times": {"this_calculation": ["r²SCAN+rVV10 single point, 13 runs (18 atoms, spin-polarised): from 51 s (48 k-points) to 7.7 min (36 k-points) on 16 vCPUs (Intel Xeon), summing to 28 min.", "r²SCAN+rVV10 single point, 2 runs (9 atoms, 60 k-points, spin-polarised): 2.4 min each on 4 vCPUs (Intel Xeon).", "Together these used 7.9 vCPU-hours."]}}